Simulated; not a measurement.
{"formula": "YSc3Rh", "space_group": "Pmmn", "property": "relaxed structure and formation energy", "method": {"name": "r²SCAN", "program": "dft", "known_error": "On alloys and other crystals with few anions or none in our tests, it missed measured formation enthalpies by 0.05 eV per atom and volumes by 1.5% on average. Its competing phases and elements may have used any of our builds. Put on one zero, their energies agreed within 0.13 meV per atom in nine of ten, but about one magnetic run in fifty ended in another state."}, "notes": ["A learned potential took the relaxation's first steps, and DFT finished it. No distortion of lower symmetry was looked for, except any that an order of spins or orbitals brings, so the crystal may be unstable against one.", "The hull is built from a list of measured and predicted phases of these elements, in the same method. Most of those were relaxed by a learned potential and then loosely by DFT, which in a few left the potential's cell as it was.", "In our tests the cohesive energies of 22 transition metals missed by 0.4 eV per atom on average, and a compound carries its elements' errors in proportion.", "The states at the Fermi level are averaged over about 0.1 eV.", "A label such as Sc1 counts that element's sites, in the structure's order.", "The formation energy is relative to hcp Y (ferromagnetic in r²SCAN, unlike the real metal; the moments lower that metal by about 40 meV per Y atom), hcp Sc (ferromagnetic in r²SCAN, unlike the real metal; the moments lower that metal by about 40 meV per Sc atom) and fcc Rh.", "Our list of phases has no other structure of this formula, so none was compared."], "values": {"formation_energy_eV_per_atom": -0.346, "energy_above_hull_meV_per_atom": 105, "cohesive_energy_eV_per_atom": 4.67, "band_gap_eV": 0.0, "states_at_fermi_level_per_eV_per_atom": 0.98, "unenhanced_sommerfeld_coefficient_mJ_per_K2_per_mol_of_atoms": 2.32, "density_g_per_cm3": 4.62, "volume_Å3_per_atom": 23.48, "magnetic_order": "none", "dimensions_of_bonding": 3, "is_polar": false, "nearest_neighbours_Å": {"Sc–Rh": 2.52, "Y–Rh": 3.08}, "neighbours": {"Y": "2 Rh at 3.08 Å and 12 Sc at 3.11 to 3.83 Å", "Sc1": "1 Rh at 2.57 Å, 4 Y (2 at 3.11 and 2 at 3.83 Å) and 6 Sc (4 at 3.22 and 2 at 3.46 Å) [1 more Rh at 3.68 Å]", "Sc2": "3 Rh (1 at 2.52 and 2 at 3.14 Å), 6 Sc at 2.99 to 3.46 Å and 4 Y (1 at 3.35, 2 at 3.45 and 1 at 3.58 Å)", "Rh": "7 Sc (2 at 2.52, 1 at 2.57 and 4 at 3.14 Å) and 2 Y at 3.08 Å"}, "lowest_mixture_of_other_formulas": [{"formula": "Sc11Rh4", "space_group": "Fm-3m", "share_of_atoms": 0.75, "formation_energy_eV_per_atom": -0.601, "structure_is_by_analogy": true}, {"formula": "Y", "share_of_atoms": 0.2}, {"formula": "Sc", "share_of_atoms": 0.05}], "energy_above_that_mixture_meV_per_atom": 105}, "structure": {"origin_choice": 2, "cell": {"a": 4.98, "b": 7.542, "c": 6.251}, "sites": [["Y", "2a", 0.25, 0.25, 0.2012], ["Sc", "2b", 0.25, 0.75, 0.0976], ["Sc", "4e", 0.25, 0.0517, 0.6804], ["Rh", "2b", 0.25, 0.75, 0.5086]], "relaxed_in": "r²SCAN", "before_relaxation": {"source": "a calculated one from the Alexandria database", "space_group": "Pmmn", "origin_choice": 2, "cell": {"a": 4.961, "b": 7.57, "c": 6.242}, "sites": [["Y", "2a", 0.25, 0.25, 0.2048], ["Sc", "2b", 0.25, 0.75, 0.0934], ["Sc", "4e", 0.25, 0.0523, 0.6849], ["Rh", "2b", 0.25, 0.75, 0.5065]]}}, "notes_on_the_results": {"notes": ["No lower state came from starting with parallel or opposed spins."]}, "run_times": {"relaxation_and_ground_state": ["The learned potential PET-MAD, first guess at the structure, which DFT may not use (10 atoms): 10 s on 4 vCPUs (Intel Xeon).", "r²SCAN single point, 18 runs (10 atoms): from 9 s (144 k-points, light settings) to 42 s (144 k-points, spin-polarised, light settings) on 4 vCPUs (AMD EPYC), summing to 7.4 min.", "r²SCAN single point, 2 runs (spin-polarised, light settings): 18 s (10 atoms, 144 k-points) and 22 s (20 atoms, 80 k-points) on 16 vCPUs (AMD EPYC).", "r²SCAN relaxation (10 atoms, 180 k-points, 6 steps): 9 s on 16 vCPUs (AMD EPYC).", "r²SCAN single point with band energies (10 atoms, 200 k-points, bands at 198 k-points): 7 s on 16 vCPUs (AMD EPYC).", "Together these used 45 vCPU-minutes."]}}